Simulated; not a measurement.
{"material": "HfO2 with Cd on 6.25% of the cation sites and compensating vacancies on 3.12% of the O sites, stress-free", "series": ["HfO2 with 2 X on cation sites and 2 anion vacancies, in a cell of 32 formula units, stress-free: the element X changes", "Fluorite oxides with 2 Cd on cation sites and 2 anion vacancies, in a cell of 32 formula units, stress-free: the host changes", "HfO2 with n Cd on cation sites and n anion vacancies, in a cell of 32 formula units, stress-free: the number n changes"], "method": "Plane-wave PAW DFT in our DFT code, with static nuclei, in a neutral periodic cell of 32 formula units, Hf30Cd2O62. Structures were searched with the learned potential PET-MAD, which also proposed the steps, and relaxed on r²SCAN+rVV10's forces at the k-point (¼, ¼, ¼). Values in r²SCAN, PBEsol and LDA are each relaxed again in that functional, on its own lattice, and HSE06's are single points on the r²SCAN+rVV10 structures. Energies, gaps and charges are taken on four k-points that include Γ, after a search for lower electronic states, which also tries spin in the main method, and in the others if the gap is narrow. A gap is between the last filled and the first empty level there, a defect's included. The smooth cutoff is centred at 570 eV, or 510 eV in HSE06. The cell's edges are free and its angles held, but for the monoclinic phase's own. The polar phase's long axis is a, its polar and spacer layers alternate along b, and its polar axis is c. Space groups are those of the pure oxides. Each phase was tested for a plateau by relaxing its atoms further, towards 0.001 eV/Å, and then its cell if they moved, and any fall of over 0.5 meV per formula unit was kept. The cations are in one fixed quasi-random arrangement. Coordinations are Hoppe's effective ones, with their weighted bond lengths. PET-MAD tried each compensating vacancy or guest anion on each site in turn, separately in each stress-free phase. With several such vacancies that reaches only a few of their arrangements, so a phase's lowest one may lie several to tens of meV per formula unit under the one that is given. The search for the tetragonal phase leans against forms in which Hf and Zr lose their eighth bond, and of two searches for a sevenfold phase, one that keeps it whole is preferred to one that half collapses. Two cells' levels are lined up by the mean electrostatic potential at their O atoms. There is no vibrational, surface or interface energy.", "known_errors": ["The checks against measurements give mean differences, for r²SCAN+rVV10 unless another method is named. Our marks were set beforehand. A value's is in brackets, and changes between compositions or stresses have to be within 50% of their size, with 80% going the right way.", "The polar phase's lattice constants, against measured ones of HfO2 with Ce, Y or Zr and of ZrO2: 0.6% off on 16 values (mark 1%). This met our marks.", "The HSE06 gap, against a film of Hf0.5Zr0.5O2: 6% too high on 1 value (mark 10%). This met our marks.", "The tetragonal phase's energy over the monoclinic's at 0 K, against the heats of that change in hot HfO2 and ZrO2: 28% too high on 2 values (mark 30%); the change is 98% off. This missed our marks.", "Whether the dopants with which one lab found a high remanent polarisation (Y, La, Sr, Ba, Nd, Sm and Er) favour polar over monoclinic HfO2, at 6.25%, more than those with a low one (Al, Ga, In, Mg, Co and Ni): 42 of 42 pairs go the right way. This met our marks. The order within either group wasn't tested.", "Which way HfO2's phases move with more Y, Sr, Ba, Mg or Ce, against experiment: 5 of 6 go the right way. This met our marks. The wrong one is Mg's.", "Other dopants weren't checked, nor the effects of vacancies or strain.", "VASP's r²SCAN+rVV10 differs by 6% on 23 energies (of 36 meV per formula unit on average).", "In undoped crystals, on 33 energies (of 47 meV per formula unit on average), the differences from the RPA are 6% for r²SCAN+rVV10, 33% for r²SCAN, 13% for PBEsol, 35% for LDA and 50% for HSE06.", "A doped cell's stress-free phases are searched twice, the second time harder. So a lower form may remain.", "Another quasi-random arrangement of the dopants changed 84 energies between phases by 24% on average, and 28 meV per formula unit at most."], "doubts": ["Some of these results are doubtful; see the notes after them."], "energy_over_the_polar_phase_meV_per_formula_unit": {"monoclinic (P2₁/c)": {"r²SCAN+rVV10": -31.7, "r²SCAN": -48.8, "PBEsol": -48.0, "LDA": -37.4, "HSE06": -60.0, "methods_agree_on_the_sign": "yes"}, "antipolar orthorhombic (Pbca)": {"r²SCAN+rVV10": -22.5, "r²SCAN": -19.1, "PBEsol": -19.3, "LDA": -21.0, "HSE06": -16.8, "methods_agree_on_the_sign": "yes"}, "tetragonal (P4₂/nmc)": {"r²SCAN+rVV10": 5.1, "r²SCAN": 7.3, "PBEsol": 4.8, "LDA": 0.3, "HSE06": 2.2, "methods_agree_on_the_sign": "too close to tell"}, "non-polar orthorhombic (Pbcn)": {"r²SCAN+rVV10": 117.1, "r²SCAN": 72.7, "PBEsol": 106.1, "HSE06": 48.3, "methods_agree_on_the_sign": "yes among these, but there is no value in LDA"}}, "lowest_of_these": {"r²SCAN+rVV10": "monoclinic", "r²SCAN": "monoclinic", "PBEsol": "monoclinic", "LDA": "monoclinic", "HSE06": "monoclinic"}, "r²SCAN+rVV10_over_the_polar_phase_in_two_other_quasi_random_arrangements_searched_once_meV_per_formula_unit": [{"monoclinic": -25.5, "antipolar": -27.8, "tetragonal": 5.6, "Pbcn": 72.6}, {"monoclinic": -37.6, "antipolar": -13.6, "tetragonal": 1.1, "Pbcn": 87.4}], "changes": {"from": "HfO2, stress-free", "the monoclinic (P2₁/c) phase's energy over the polar phase's, in meV per formula unit": {"r²SCAN+rVV10": 12.5, "r²SCAN": 12.9, "PBEsol": 12.8, "LDA": 12.2, "HSE06": 9.3, "methods_agree_on_the_sign": "yes"}, "the antipolar orthorhombic (Pbca) phase's energy over the polar phase's, in meV per formula unit": {"r²SCAN+rVV10": -2.7, "r²SCAN": -3.1, "PBEsol": -2.6, "LDA": -2.4, "HSE06": -3.4, "methods_agree_on_the_sign": "yes"}, "the tetragonal (P4₂/nmc) phase's energy over the polar phase's, in meV per formula unit": {"r²SCAN+rVV10": -76.2, "r²SCAN": -75.4, "PBEsol": -70.5, "LDA": -68.0, "HSE06": -75.0, "methods_agree_on_the_sign": "yes"}, "the non-polar orthorhombic (Pbcn) phase's energy over the polar phase's, in meV per formula unit": {"r²SCAN+rVV10": 51.2, "r²SCAN": 52.3, "PBEsol": 43.5, "HSE06": 52.4, "methods_agree_on_the_sign": "yes among these, but there is no value in LDA"}, "the polar phase's gap, in eV": {"r²SCAN+rVV10": -1.44, "r²SCAN": -1.36, "PBEsol": -1.25, "LDA": -1.27, "HSE06": -1.51, "methods_agree_on_the_sign": "yes"}, "the polar phase's last filled and first empty levels, in eV": {"HSE06": [0.18, -1.34]}}, "phases": {"polar orthorhombic (Pca2₁)": {"search": "PET-MAD relaxed 171 starts, of which 168 kept this phase, and r²SCAN+rVV10 refined 16.", "r²SCAN+rVV10": {"a_b_c_A": [5.234, 5.015, 5.082], "volume_per_cation_site_A3": 33.35, "by_element": {"Cd": {"coordination": 5.5, "bond_A": 2.274, "bader_charge_e": 1.32}, "Hf": {"coordination": 6.6, "bond_A": 2.125, "bader_charge_e": 2.72}, "O": {"coordination": 3.4, "bond_A": 2.128, "bader_charge_e": -1.36}}, "mean_anion_shifts_from_fluorite_A": {"tetragonal_along_a": 0.336, "polar_along_c": 0.275, "antipolar_along_c": 0.278}, "rms_shift_from_the_pure_phase_A": 0.12}, "r²SCAN": {"a_b_c_A": [5.25, 5.028, 5.098]}, "PBEsol": {"a_b_c_A": [5.232, 5.015, 5.081]}, "LDA": {"a_b_c_A": [5.184, 4.974, 5.037]}, "gap_eV": {"r²SCAN+rVV10": 3.54, "r²SCAN": 3.62, "PBEsol": 3.13, "LDA": 3.1, "HSE06": 4.63}, "lowest_sites_found": [{"what": "anion vacancy", "bonded_sites": ["Cd", "Hf", "Hf"], "nearest_dopant_A": 2.0, "nearest_vacancy_A": 6.9}, {"what": "anion vacancy", "bonded_sites": ["Cd", "Hf", "Hf"], "nearest_dopant_A": 2.0, "nearest_vacancy_A": 6.9}]}, "monoclinic (P2₁/c)": {"search": "PET-MAD relaxed 171 starts, of which 171 kept this phase, and r²SCAN+rVV10 refined 14.", "r²SCAN+rVV10": {"a_b_c_A": [5.296, 5.117, 5.161], "angles_deg": [90.0, 90.0, 98.8], "volume_per_cation_site_A3": 34.55, "by_element": {"Cd": {"coordination": 5.7, "bond_A": 2.248, "bader_charge_e": 1.32}, "Hf": {"coordination": 6.6, "bond_A": 2.12, "bader_charge_e": 2.72}, "O": {"coordination": 3.4, "bond_A": 2.126, "bader_charge_e": -1.36}}}, "r²SCAN": {"a_b_c_A": [5.317, 5.135, 5.167], "angles_deg": [90.0, 90.0, 98.9]}, "PBEsol": {"a_b_c_A": [5.296, 5.118, 5.162], "angles_deg": [90.0, 90.0, 99.1]}, "LDA": {"a_b_c_A": [5.244, 5.072, 5.123], "angles_deg": [90.0, 90.0, 99.1]}, "gap_eV": {"r²SCAN+rVV10": 3.63, "r²SCAN": 3.71, "PBEsol": 3.22, "LDA": 3.17, "HSE06": 4.76}, "last_filled_and_first_empty_levels'_shifts_from_the_polar_phase_eV": {"HSE06": [0.02, 0.15]}, "lowest_sites_found": [{"what": "anion vacancy", "bonded_sites": ["Cd", "Hf", "Hf"], "nearest_dopant_A": 2.0, "nearest_vacancy_A": 6.2}, {"what": "anion vacancy", "bonded_sites": ["Cd", "Hf", "Hf"], "nearest_dopant_A": 2.0, "nearest_vacancy_A": 6.2}]}, "antipolar orthorhombic (Pbca)": {"search": "PET-MAD relaxed 171 starts, of which 171 kept this phase, and r²SCAN+rVV10 refined 6.", "r²SCAN+rVV10": {"a_b_c_A": [5.231, 4.986, 5.084], "volume_per_cation_site_A3": 33.14, "by_element": {"Cd": {"coordination": 5.3, "bond_A": 2.27, "bader_charge_e": 1.32}, "Hf": {"coordination": 6.7, "bond_A": 2.127, "bader_charge_e": 2.72}, "O": {"coordination": 3.4, "bond_A": 2.129, "bader_charge_e": -1.36}}}, "r²SCAN": {"a_b_c_A": [5.241, 5.002, 5.098]}, "PBEsol": {"a_b_c_A": [5.229, 4.986, 5.082]}, "LDA": {"a_b_c_A": [5.187, 4.942, 5.037]}, "gap_eV": {"r²SCAN+rVV10": 3.67, "r²SCAN": 3.75, "PBEsol": 3.24, "LDA": 3.22, "HSE06": 4.74}, "last_filled_and_first_empty_levels'_shifts_from_the_polar_phase_eV": {"HSE06": [-0.13, -0.01]}, "lowest_sites_found": [{"what": "anion vacancy", "bonded_sites": ["Cd", "Hf", "Hf"], "nearest_dopant_A": 2.0, "nearest_vacancy_A": 6.5}, {"what": "anion vacancy", "bonded_sites": ["Cd", "Hf", "Hf"], "nearest_dopant_A": 2.0, "nearest_vacancy_A": 6.5}]}, "tetragonal (P4₂/nmc)": {"search": "PET-MAD relaxed 179 starts, of which 173 kept this phase, and r²SCAN+rVV10 refined 18.", "r²SCAN+rVV10": {"a_b_c_A": [5.129, 5.087, 5.088], "volume_per_cation_site_A3": 33.19, "by_element": {"Cd": {"coordination": 6.3, "bond_A": 2.334, "bader_charge_e": 1.36}, "Hf": {"coordination": 6.7, "bond_A": 2.132, "bader_charge_e": 2.73}, "O": {"coordination": 3.4, "bond_A": 2.139, "bader_charge_e": -1.36}}, "rms_shift_from_the_pure_phase_A": 0.36, "share_of_Hf_and_Zr_with_eight_bonds_of_those_that_vacancies_allow": 0.36}, "r²SCAN": {"a_b_c_A": [5.145, 5.1, 5.101]}, "PBEsol": {"a_b_c_A": [5.127, 5.086, 5.087]}, "LDA": {"a_b_c_A": [5.079, 5.041, 5.042]}, "gap_eV": {"r²SCAN+rVV10": 4.07, "r²SCAN": 4.08, "PBEsol": 3.53, "LDA": 3.59, "HSE06": 5.17}, "last_filled_and_first_empty_levels'_shifts_from_the_polar_phase_eV": {"HSE06": [-0.09, 0.45]}, "lowest_sites_found": [{"what": "anion vacancy", "bonded_sites": ["Cd", "Hf", "Hf", "Hf"], "nearest_dopant_A": 2.1, "nearest_vacancy_A": 3.3}, {"what": "anion vacancy", "bonded_sites": ["Cd", "Hf", "Hf", "Hf"], "nearest_dopant_A": 2.1, "nearest_vacancy_A": 3.3}]}, "non-polar orthorhombic (Pbcn)": {"search": "PET-MAD relaxed 251 starts, of which 213 kept this phase, and r²SCAN+rVV10 refined 17.", "r²SCAN+rVV10": {"a_b_c_A": [5.715, 4.919, 5.22], "volume_per_cation_site_A3": 36.69, "by_element": {"Cd": {"coordination": 4.9, "bond_A": 2.212, "bader_charge_e": 1.33}, "Hf": {"coordination": 5.7, "bond_A": 2.073, "bader_charge_e": 2.73}, "O": {"coordination": 2.9, "bond_A": 2.078, "bader_charge_e": -1.36}}}, "r²SCAN": {"a_b_c_A": [5.758, 4.915, 5.246]}, "PBEsol": {"a_b_c_A": [5.729, 4.916, 5.222]}, "gap_eV": {"r²SCAN+rVV10": 3.4, "r²SCAN": 3.52, "PBEsol": 3.1, "HSE06": 4.49}, "last_filled_and_first_empty_levels'_shifts_from_the_polar_phase_eV": {"HSE06": [-0.14, -0.27]}, "lowest_sites_found": [{"what": "anion vacancy", "bonded_sites": ["Cd", "Hf", "Hf"], "nearest_dopant_A": 2.1, "nearest_vacancy_A": 5.1}, {"what": "anion vacancy", "bonded_sites": ["Cd", "Hf", "Hf"], "nearest_dopant_A": 2.0, "nearest_vacancy_A": 5.1}]}}, "r²SCAN+rVV10_structure_of_the_polar_phase": {"cell_A": [[10.468, 0.0, 0.0], [0.0, 10.03, 0.0], [0.0, 0.0, 10.165]], "fractional_positions": {"Cd": "0.0151 0.0030 0.0095; 0.2359 0.5067 0.2532", "Hf": "0.0181 0.0103 0.4950; 0.9862 0.2445 0.2475; 0.9824 0.2422 0.7502; 0.0173 0.5156 0.0040; 0.0196 0.5080 0.4966; 0.9852 0.7420 0.2528; 0.9901 0.7338 0.7332; 0.2335 0.0152 0.2538; 0.2289 0.0068 0.7468; 0.2588 0.2343 0.9828; 0.2667 0.2404 0.5033; 0.2328 0.5071 0.7493; 0.2639 0.7435 0.9989; 0.2672 0.7421 0.4974; 0.5163 0.0119 0.0030; 0.5186 0.0067 0.5024; 0.5011 0.2358 0.2610; 0.4850 0.2404 0.7502; 0.5079 0.5083 0.9980; 0.5145 0.5126 0.4982; 0.4793 0.7428 0.2502; 0.4812 0.7427 0.7498; 0.7422 0.0096 0.2470; 0.7361 0.0108 0.7492; 0.7687 0.2436 0.9995; 0.7704 0.2426 0.5010; 0.7319 0.5085 0.2522; 0.7320 0.5097 0.7530; 0.7480 0.7360 0.0093; 0.7654 0.7425 0.5017", "O": "0.1470 0.1627 0.1327; 0.1199 0.1534 0.3767; 0.1311 0.1442 0.6229; 0.1241 0.1552 0.8658; 0.0639 0.4139 0.1760; 0.1834 0.4101 0.4513; 0.0636 0.4138 0.6853; 0.1867 0.4159 0.9375; 0.1155 0.6713 0.1140; 0.1148 0.6542 0.3800; 0.1343 0.6451 0.6226; 0.1132 0.6437 0.8683; 0.0655 0.9214 0.2169; 0.1919 0.9198 0.4408; 0.0634 0.9099 0.6778; 0.1742 0.9021 0.9187; 0.3882 0.1360 0.1246; 0.3736 0.1072 0.3742; 0.3850 0.1052 0.6249; 0.3676 0.0978 0.8739; 0.4292 0.3438 0.4225; 0.3163 0.3361 0.6863; 0.4290 0.3396 0.9303; 0.3822 0.6120 0.1204; 0.3741 0.6119 0.3780; 0.3820 0.6041 0.6256; 0.3633 0.6077 0.8731; 0.3203 0.8536 0.1721; 0.4343 0.8438 0.4278; 0.3173 0.8394 0.6795; 0.4362 0.8429 0.9293; 0.6387 0.1440 0.1274; 0.6248 0.1415 0.3781; 0.6339 0.1470 0.6260; 0.6146 0.1453 0.8782; 0.5501 0.4094 0.1790; 0.6777 0.4063 0.4266; 0.5667 0.4116 0.6821; 0.6828 0.4158 0.9325; 0.6259 0.6416 0.1289; 0.6177 0.6475 0.3760; 0.6333 0.6446 0.6271; 0.6111 0.6448 0.8769; 0.5720 0.9097 0.1777; 0.6862 0.9096 0.4277; 0.5687 0.9093 0.6788; 0.6930 0.9117 0.9308; 0.8821 0.1150 0.1265; 0.8704 0.1058 0.3745; 0.8839 0.1063 0.6223; 0.8620 0.1135 0.8698; 0.8121 0.3421 0.1817; 0.9316 0.3427 0.4273; 0.8146 0.3431 0.6781; 0.9288 0.3525 0.9249; 0.8726 0.6027 0.1245; 0.8642 0.6065 0.3739; 0.8828 0.6016 0.6242; 0.8679 0.6424 0.8778; 0.8258 0.8457 0.1646; 0.9320 0.8383 0.4381; 0.8198 0.8406 0.6858"}}, "notes_on_the_results": {"doubts": ["The cell that is listed as tetragonal is so only on average. It has distorted with the cell's own period, and only 36% of the Hf and Zr that could have eight bonds keep them. An undistorted tetragonal phase would lie higher.", "In LDA, the Pbcn phase relaxed to a structure nearer to the tetragonal phase. It ended 0.35 Å rms from the pure tetragonal phase, with 2 atoms over 0.7 Å from its sites, and 17% of the way to the antipolar phase."]}, "run_times": ["one phase's search with PET-MAD, and its r²SCAN+rVV10 relaxations in our DFT code, 2 runs (94 atoms): 1,446 to 1,451 s each on 4 vCPUs (AMD EPYC, Intel Xeon).", "one phase's search with PET-MAD, and its r²SCAN+rVV10 relaxations in our DFT code, 18 runs (94 atoms): 467 to 5,854 s each on 8 vCPUs (AMD EPYC).", "tighter r²SCAN+rVV10 relaxations of the phases in our DFT code, 15 runs (94 atoms): 63 to 529 s each on 8 vCPUs (AMD EPYC, Intel Xeon).", "r²SCAN+rVV10 single points in our DFT code, with a search for lower electronic states and Bader charges (94 atoms): 824 s on 16 vCPUs (AMD EPYC).", "the phases, bands and saddle relaxed again in r²SCAN, in our DFT code, with steps from PET-MAD (94 atoms): 2,770 s on 8 vCPUs (AMD EPYC).", "tighter r²SCAN relaxations of the phases in our DFT code (94 atoms): 612 s on 8 vCPUs (Intel Xeon).", "r²SCAN single points in our DFT code, with a search for lower electronic states (94 atoms): 751 s on 16 vCPUs (AMD EPYC).", "the phases, bands and saddle relaxed again in PBEsol, in our DFT code, with steps from PET-MAD (94 atoms): 1,717 s on 8 vCPUs (AMD EPYC).", "tighter PBEsol relaxations of the phases in our DFT code (94 atoms): 241 s on 8 vCPUs (Intel Xeon).", "PBEsol single points in our DFT code, with a search for lower electronic states (94 atoms): 143 s on 16 vCPUs (AMD EPYC).", "the phases, bands and saddle relaxed again in LDA, in our DFT code, with steps from PET-MAD (94 atoms): 2,625 s on 8 vCPUs (AMD EPYC).", "tighter LDA relaxations of the phases in our DFT code (94 atoms): 785 s on 8 vCPUs (Intel Xeon).", "LDA single points in our DFT code, with a search for lower electronic states (94 atoms): 82 s on 16 vCPUs (AMD EPYC).", "HSE06 single points in our DFT code, with a search for lower electronic states (94 atoms): 78 s on one H200.", "r²SCAN+rVV10 single points in our DFT code, with a search for lower electronic states, 2 runs (94 atoms): 207 to 225 s each on 16 vCPUs (AMD EPYC)."]}